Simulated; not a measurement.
{"formula": "Bi3InSe6", "space_group": "R3m", "property": "Bader charges", "method": {"name": "r²SCAN+rVV10, with Bader's analysis of the density", "program": "our DFT code", "known_error": "In our tests on over 100 crystals, our DFT code's and VASP's mean charges of an element differed by 0.01 e in the median, and by about 0.3 e at most, in perchlorates, where our DFT code's match a calculation with all the electrons."}, "notes": ["Sites are numbered by element in the order of the structure's list, and are given only where an element's atoms differ by 0.05 e or more.", "A Bader charge is not an oxidation state: in a salt it's usually smaller, and in an alloy it also counts how the atoms share the space.", "Our own script averages the atoms' charges, and gives any maximum of the density on a bond between two like atoms of a non-metal or metalloid to those atoms.", "The values leave out spin–orbit coupling.", "The remaining notes are on the crystal's structure and ground state.", "The ground state's two gaps alone don't show whether spin–orbit coupling has inverted the bands.", "Without spin–orbit coupling, the gap in r²SCAN+rVV10 of a compound of Pb, Bi or Po can be far wider than the real one, as it is in PbTe and Bi₂Te₃.", "With spin–orbit coupling a gap in r²SCAN+rVV10 is usually too narrow, unless the bands are inverted, so it needn't be nearer the real one than the gap without."], "values": {"mean_charges_e": {"Bi": 1.1, "In": 1.2, "Se": -0.75}, "charges_of_unlike_sites_e": {"Se1": -0.64, "Se2": -0.93, "Se3": -0.66, "Se4": -0.64, "Se5": -0.9, "Se6": -0.73}, "mean_basin_volumes_Å3": {"Bi": 23.9, "In": 18.0, "Se": 31.9}}, "structure": {"cell": {"a": 4.095, "c": 58.088}, "sites": [["Bi", "3a", 0, 0, 0], ["Bi", "3a", 0, 0, 0.1029], ["Bi", "3a", 0, 0, 0.5035], ["In", "3a", 0, 0, 0.6023], ["Se", "3a", 0, 0, 0.1973], ["Se", "3a", 0, 0, 0.2994], ["Se", "3a", 0, 0, 0.409], ["Se", "3a", 0, 0, 0.6937], ["Se", "3a", 0, 0, 0.803], ["Se", "3a", 0, 0, 0.9137]], "relaxed_in": "r²SCAN+rVV10", "starting_structure": "a calculated one from the Materials Project"}, "ground_state": {"method": "r²SCAN+rVV10", "program": "our DFT code", "energy_above_hull_meV_per_atom": 4, "magnetic_order": "none"}, "run_times": {"this_property": ["Our DFT code, r²SCAN+rVV10 single point with Bader charges (10 atoms, 169 k-points): 51 s on 4 vCPUs (Intel Xeon)."]}}